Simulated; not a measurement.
{"formula": "RhZnGa", "space_group": "Pmmm", "property": "relaxed structure and formation energy", "method": {"name": "r²SCAN", "program": "dft", "known_error": "On alloys and other crystals with few anions or none in our tests, it missed measured formation enthalpies by 0.05 eV per atom and volumes by 1.5% on average. Its competing phases and elements may have used any of our builds. Put on one zero, their energies agreed within 0.13 meV per atom in nine of ten, but about one magnetic run in fifty ended in another state."}, "notes": ["A learned potential took the relaxation's first steps, and DFT finished it. No distortion of lower symmetry was looked for, except any that an order of spins or orbitals brings, so the crystal may be unstable against one.", "The hull is built from a list of measured and predicted phases of these elements, in the same method. Most of those were relaxed by a learned potential and then loosely by DFT, which in a few left the potential's cell as it was.", "In our tests the cohesive energies of 22 transition metals missed by 0.4 eV per atom on average, and a compound carries its elements' errors in proportion.", "The states at the Fermi level are averaged over about 0.1 eV.", "The formation energy is relative to fcc Rh, hcp Zn and α-Ga.", "Our list of phases has no other structure of this formula, so none was compared."], "structure": {"cell": {"a": 2.798, "b": 4.147, "c": 4.307}, "sites": [["Rh", "1a", 0, 0, 0], ["Zn", "1d", 0.5, 0, 0.5], ["Ga", "1f", 0.5, 0.5, 0]], "relaxed_in": "r²SCAN", "before_relaxation": {"source": "a calculated one from the Alexandria database", "space_group": "Pmmm", "cell": {"a": 2.829, "b": 4.194, "c": 4.366}, "sites": [["Rh", "1a", 0, 0, 0], ["Zn", "1d", 0.5, 0, 0.5], ["Ga", "1f", 0.5, 0.5, 0]]}}, "values": {"formation_energy_eV_per_atom": -0.509, "energy_above_hull_meV_per_atom": 28, "cohesive_energy_eV_per_atom": 3.76, "band_gap_eV": 0.0, "states_at_fermi_level_per_eV_per_atom": 0.27, "unenhanced_sommerfeld_coefficient_mJ_per_K2_per_mol_of_atoms": 0.64, "density_g_per_cm3": 7.91, "volume_Å3_per_atom": 16.66, "magnetic_order": "none", "dimensions_of_bonding": 3, "is_polar": false, "nearest_neighbours_Å": {"Rh–Ga": 2.5, "Rh–Zn": 2.57}, "neighbours": {"Rh": "4 Ga at 2.50 Å, 4 Zn at 2.57 Å and 2 Rh at 2.80 Å", "Zn": "4 Rh at 2.57 Å, 2 Zn at 2.80 Å and 4 Ga at 2.99 Å", "Ga": "4 Rh at 2.50 Å, 2 Ga at 2.80 Å and 4 Zn at 2.99 Å"}, "lowest_mixture_of_other_formulas": [{"formula": "Rh3Ga5", "space_group": "P-1", "share_of_atoms": 0.476, "formation_energy_eV_per_atom": -0.633, "structure_is_from": "the Materials Project"}, {"formula": "RhZn3", "space_group": "I4/mmm", "share_of_atoms": 0.429, "formation_energy_eV_per_atom": -0.386, "structure_is_from": "Alexandria"}, {"formula": "Rh4ZnGa3", "space_group": "R-3m", "share_of_atoms": 0.095, "formation_energy_eV_per_atom": -0.732, "structure_is_by_analogy": true}], "energy_above_that_mixture_meV_per_atom": 28}, "notes_on_the_results": {"notes": ["No lower state came from starting with parallel spins."]}, "run_times": {"relaxation_and_ground_state": ["The learned potential PET-MAD, first guess at the structure, which DFT may not use (3 atoms): 13 s on 4 vCPUs (AMD EPYC).", "r²SCAN single point, 4 runs (3 atoms): from 6 s (200 k-points, spin-polarised) to 10 s (648 k-points, spin-polarised, light settings) on 4 vCPUs, summing to 30 s.", "r²SCAN relaxation (3 atoms, 756 k-points, 5 steps): 10 s on 4 vCPUs (AMD EPYC).", "r²SCAN relaxation (3 atoms, 4,114 k-points, 4 steps): 12 s on 16 vCPUs (AMD EPYC).", "r²SCAN single point with band energies (3 atoms, 840 k-points, bands at 668 k-points): 11 s on 4 vCPUs (AMD EPYC).", "Together these used 7.5 vCPU-minutes."]}}